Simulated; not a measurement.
{"formula": "BaSiO3", "space_group": "C2/c", "property": "lattice thermal conductivity", "of": {"temperature_K": 600}, "method": {"name": "the phonons' Boltzmann equation with three-phonon, four-phonon and isotope scattering, and wave-like tunnelling between branches, on forces from r²SCAN", "program": "The DFT code, phono3py 4.13 and FourPhonon 1.3, with our own scripts for the force constants", "known_error": "In our test of r²SCAN near 300 K on 7 crystals with such strongly damped phonons, it was typically a factor of 1.4 from the measured value, and mostly too low."}, "notes": ["The crystal is taken as perfectly ordered, and any mixing of its elements on one kind of site, as in a solid solution, would usually lower the conductivity, and greatly if their masses differ widely.", "The conductivity is a mean over directions, for the perfect lattice as it is at 0 K, whether or not that survives to this temperature.", "The force constants were fitted to the forces in 70 randomly displaced supercells, with Born charges found by perturbation theory with r²SCAN.", "The strongest bonds set the cubic forces' share, which says little of a loosely held atom.", "The carriers' medians are weighted by the heat that each mode carries, and that of the free path needn't be the product of the other two. These medians follow whichever modes still carry the heat, so more scattering can raise them.", "Branches are counted from the lowest at each wavevector.", "The phonons' mesh has 210 wavevectors, and a listed mode's share of the heat is that of all its equivalent wavevectors together. The modes nearest Γ also stand for the longer waves that the mesh misses, so their shares, and those of the lowest frequencies, depend on the mesh.", "Tunnelling between branches is in the conductivity, and is left out of the shares of the heat and of the medians.", "An element's sites are numbered in the order in which the structure lists them.", "Wavevectors q are in the reciprocal axes of the conventional cell.", "The remaining notes are on the crystal's structure and ground state.", "The gap in r²SCAN is typically 20 to 30% too narrow, by our tests."], "caution": "Some of these results are doubtful; see the notes after them.", "structure": {"cell": {"a": 12.977, "b": 7.513, "c": 11.343, "beta": 111.82}, "sites": [["Ba", "4c", 0.25, 0.25, 0], ["Ba", "8f", 0.0879, 0.2376, 0.4991], ["Si", "4e", 0, 0.8208, 0.25], ["Si", "8f", 0.1188, 0.463, 0.2466], ["O", "4e", 0, 0.3796, 0.25], ["O", "8f", 0.0448, 0.0763, 0.8826], ["O", "8f", 0.101, 0.316, 0.748], ["O", "8f", 0.125, 0.4121, 0.1128], ["O", "8f", 0.2145, 0.4122, 0.379]], "relaxed_in": "r²SCAN", "starting_structure": "a calculated one from the Alexandria database"}, "values": {"conductivity_W_per_m_K": 1.5, "conductivity_by_axis_W_per_m_K": {"a": 1.4, "b": 1.4, "c": 1.6}, "principal_conductivities_W_per_m_K": [1.4, 1.4, 1.8], "isotopically_pure_conductivity_W_per_m_K": 1.5, "conductivity_in_100_nm_grains_W_per_m_K": 1.2, "conductivity_by_axis_within_one_100_nm_grain_W_per_m_K": {"a": 1.1, "b": 1.1, "c": 1.4}, "frequency_below_which_heat_is_carried_in_100_nm_grains_cm-1": {"50%": 49, "90%": 220}, "percent_of_heat_by_the_lowest_three_branches_in_100_nm_grains": 67, "lattice_thermal_diffusivity_mm2_per_s": 0.7, "isochoric_heat_capacity_MJ_per_m3_K": 2.16, "heat_carriers": {"median_free_path_nm": 20, "median_speed_km_per_s": 2.6, "median_lifetime_ps": 5.6, "percent_of_heat_capacity_that_carries_half_the_heat": 0.48}, "frequency_below_which_heat_is_carried_cm-1": {"50%": 45, "90%": 144}, "percent_of_heat_by_frequency_cm-1": {"0 to 50": 59, "50 to 100": 27, "100 to 150": 4, "150 to 200": 1, "200 to 250": 1, "250 to 300": 0, "300 to 350": 1, "350 to 400": 0, "400 to 450": 1, "over 450": 5}, "percent_of_heat_by_branch": {"1": 30, "2": 19, "3": 25, "4": 3, "5": 6, "6": 1, "7 to 90": 16}, "modes_that_carry_the_most_heat": [{"branch": 3, "at": "q = (0, 0, 1/5)", "equivalent_wavevectors": 2, "frequency_cm-1": 36, "speed_km_per_s": 5.7, "lifetime_ps": 17, "percent_of_heat": 5.5}, {"branch": 3, "at": "q = (0, 1/7, 0)", "equivalent_wavevectors": 2, "frequency_cm-1": 30, "speed_km_per_s": 4.7, "lifetime_ps": 24, "percent_of_heat": 5.4}, {"branch": 1, "at": "q = (0, 1/7, 1/5)", "equivalent_wavevectors": 4, "frequency_cm-1": 24, "speed_km_per_s": 2.6, "lifetime_ps": 25, "percent_of_heat": 3.0}, {"branch": 3, "at": "q = (0, 1/7, 1/5)", "equivalent_wavevectors": 4, "frequency_cm-1": 48, "speed_km_per_s": 5.1, "lifetime_ps": 5.7, "percent_of_heat": 2.6}, {"branch": 1, "at": "q = (0, 1/7, 0)", "equivalent_wavevectors": 2, "frequency_cm-1": 17, "speed_km_per_s": 2.6, "lifetime_ps": 34, "percent_of_heat": 2.3}, {"branch": 3, "at": "q = (1/3, 0, −1/5)", "equivalent_wavevectors": 2, "frequency_cm-1": 43, "speed_km_per_s": 4.6, "lifetime_ps": 7.5, "percent_of_heat": 2.3}, {"branch": 3, "at": "q = (1/3, 1/7, 0)", "equivalent_wavevectors": 4, "frequency_cm-1": 56, "speed_km_per_s": 4.5, "lifetime_ps": 4.8, "percent_of_heat": 2.1}, {"branch": 1, "at": "q = (1/3, 1/7, −1/5)", "equivalent_wavevectors": 4, "frequency_cm-1": 27, "speed_km_per_s": 2.4, "lifetime_ps": 17, "percent_of_heat": 2.0}], "heat_capacity_weighted_anharmonic_linewidth_percent_of_frequency": 4.6, "cubic_forces_at_classical_thermal_displacements_percent_of_harmonic": 20, "four_phonon_percent_of_heat_carrying_phonons_scattering": 11, "tunnelling_percent_of_conductivity": 20}, "ground_state": {"method": "r²SCAN", "program": "dft", "energy_above_hull_meV_per_atom": 0, "magnetic_order": "none"}, "notes_on_the_results": {"notes": ["The direction of the lowest principal value lies 10° from a.", "The conductivity would be 11% higher without four-phonon scattering, and unchanged in the relaxation-time approximation.", "Our own correction for the longest sound waves, which phono3py's mesh samples poorly, gives 14% of the conductivity.", "The grains' walls are taken to scatter every phonon. The conductivity in grains includes 0.30 W/(m K) of tunnelling, which was calculated again with the walls' scattering added to the modes' widths. The values by axis within one grain include tunnelling.", "Tunnelling isn't calculated again for the mean values without four-phonon scattering and with one isotope of each element, but is held at 0.30 W/(m K).", "By the fitted force constants, the lowest optical mode at Γ is 65 cm⁻¹, moving the atoms mostly along a, with 93% of its kinetic energy on Ba (60% on Ba2 and 33% on Ba1); and the lowest mode of the waves that double the cell, at q = (0, 0, 1/2), is 45 cm⁻¹, with 75% of its kinetic energy on Ba (51% on Ba2 and 24% on Ba1) and 17% on O. A mode can be low because its atoms are heavy, so these shares needn't show which atom is held most loosely.", "At 600 K its phonons are strongly damped. Heat then also shifts their frequencies, which is left out, and can change the value by a third or more.", "A separate calculation of its harmonic spectrum, by frozen waves, found no imaginary mode at its own wavevectors."]}, "run_times": {"this_property": ["Drawing of randomly displaced supercells: 3 s on 4 vCPUs (AMD EPYC).", "r²SCAN single point, 74 runs: from 8 s (90 atoms, 2 k-points) to 42 s (150 atoms, 4 k-points) on 16 vCPUs, summing to 23 min.", "r²SCAN DFPT permittivity and Born charges with their ground state (30 atoms, 18 k-points, further k-points of its own for the field's response): 27 s on 16 vCPUs (AMD EPYC).", "phono3py and FourPhonon, phonon Boltzmann transport with three-phonon scattering and randomly sampled four-phonon processes, after a fit of force constants to given forces (30 atoms, 210 three-phonon q-points): 13 min on 16 vCPUs (Intel Xeon).", "Together these used 9.6 vCPU-hours."]}}